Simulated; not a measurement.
{"formula": "In2AsP", "space_group": "P-4m2", "property": "vacancy", "of": {"defect": "In vacancy", "ends_as": "As on In's site beside a vacancy of As", "charge": 0}, "method": {"name": "r²SCAN+rVV10 supercell, relaxed in a fixed cell", "program": "dft", "known_error": "In 25 pure metals the vacancy's energy was 0.3 eV from the measured one on average and up to 1.1 eV off, and five vacancies other than O's in compounds with a gap were 0.2 to 1.1 eV too low; no alloy or metallic compound was checked, and of magnetic compounds only two oxides, whose O vacancies were 0.3 and 0.9 eV too high."}, "notes": ["It is in a supercell of 64 atoms that repeats every 12.0 Å.", "In the compound the chemical potential of In is at most its element's, and wherever it is lower, the vacancy costs less by as much.", "This functional tends to spread electrons that may really be localised, with a distortion and a deep level, and no starting structure was made to localise a single one.", "Only the neutral defect was calculated, though in a crystal with a gap a charged one may cost less."], "caution": "The crystal's structure or ground state is in some doubt; see the notes after the results.", "structure": {"cell": {"a": 4.231, "c": 5.98}, "sites": [["In", "2g", 0, 0.5, 0.2578], ["As", "1a", 0, 0, 0], ["P", "1c", 0.5, 0.5, 0.5]], "relaxed_in": "r²SCAN+rVV10", "starting_structure": "a calculated one from the Materials Project"}, "values": {"formation_energy_with_its_atom_put_in_its_element_eV": 3.56, "the_same_with_no_atom_moved_eV": 4.56, "element_as": "fcc In (space group Fm-3m)", "change_of_net_moment_muB": null}, "ground_state": {"method": "r²SCAN+rVV10", "program": "dft", "energy_above_hull_meV_per_atom": 5, "magnetic_order": "none"}, "notes_on_the_results": {"notes": ["Relaxing moves the nearest atoms: 2 P by 0.17 Å inwards; 2 As by 0.22 to 2.44 Å inwards. One As atom moves into the empty site and leaves its own, so the defect is an antisite beside a vacancy of As. The distances that shorten by 0.4 Å or more, to under 3.6 Å, are 2 As–P from 4.23 to 2.41 Å, 1 As–As from 4.23 to 2.54 Å and 1 In–In from 4.23 to 3.14 Å.", "It has no moment in this cell, where both spins share an odd number of electrons equally, though a lone vacancy would have at least one unpaired. A state with 0.8 μB lies 0.05 eV lower in this cell. It was set aside, since it lies higher once each has its estimated correction for band filling. That estimate is rough for such a vacancy, so its moment is unsure. The crystal's gap in r²SCAN+rVV10 is 0.57 eV, and the vacancy leaves 1.0 electrons in the conduction band or near it. Electrons or holes crowd the band of so small a cell, and an estimate of that, 0.18 eV, has been taken off the energy. Even so, the vacancy's energy can lie 0.5 eV from a lone one's.", "A learned potential (PET-OMat) gave DFT its first guess, and found no other low minimum by pushing the atoms around this vacancy. Five further starting structures for DFT had a new bond between two of the vacancy's anions, or one anion moved into the empty site. One of the second kind gave the lowest form. Such a search can miss a still lower form. Also relaxed: the same site from a starting structure with an anion in the empty site, 0.19 eV higher (its largest move is P's 2.63 Å, its shortest new contact is P–P at 2.26 Å and its highest filled level lies about 0.6 eV above the valence band); the same site from its first guess, 0.57 eV higher (its largest move is As's 0.42 Å); the same site from a starting structure with bonded anions, 0.90 eV higher (its largest move is As's 1.52 Å and its shortest new contact is As–P at 2.45 Å); the same site from a starting structure with bonded anions, 1.33 eV higher. Part of that comparison is only on the relaxation's coarser k-points.", "The remaining notes are on the crystal's structure and ground state.", "At its size, the gap in r²SCAN+rVV10 is typically 20 to 40% too narrow, by our tests, and can be under half the real one."]}, "run_times": {"this_property": ["The learned potential PET-OMat, relaxations of a supercell with a vacancy (63 atoms, 1 defect position): 30 s on 16 vCPUs (AMD EPYC).", "r²SCAN+rVV10 relaxation in a fixed cell, 11 runs (9 k-points): from 52 s (63 atoms, 4 steps) to 4.5 min (63 atoms, spin-polarised, 5 steps) on 16 vCPUs, summing to 22 min.", "r²SCAN+rVV10 single point, 18 runs (63 atoms): from 32 s (9 k-points) to 5.3 min (32 k-points, spin-polarised) on 16 vCPUs, summing to 36 min.", "r²SCAN+rVV10 single point, 4 runs: from 8 s (4 atoms, 144 k-points) to 8.1 min (63 atoms, 9 k-points, spin-polarised) on 4 vCPUs, summing to 13 min.", "Together these used 16 vCPU-hours.", "Its runs, timed or not, include those on the perfect crystal, but not any shared ones behind its element's energy."]}}